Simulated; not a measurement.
{"material": "amorphous B₅₆Si₄₄ oxide", "family": "silicate glasses and oxynitrides", "design": {"base": "Si", "second": "B", "second_percent": 56, "third": null, "third_percent": 0, "fourth": null, "fourth_percent": 0, "nitrogen": 0}, "nominal_atomic_percent": {"B": 20.59, "O": 63.24, "Si": 16.18}, "method": "One cell of this glass, which learned potentials quenched from the melt and DFT then relaxed. One cell's values scatter about the glass's. Springs kept the hot anions from pairing. So fast a quench leaves more disorder than a real glass has, and the composition may really crystallise or unmix. VASP then calculated the cells in r²SCAN+rVV10 at one k-point, without spin. A cell counts as relaxed if no force is over 0.15 eV/Å. A learned potential proposes how the ions follow a strain or a field, and directions in which it slides are pinned. That can leave one cell's modulus a fifth too high. The moduli are Voigt's averages, an upper bound. Neighbours are counted within 1.32 times the cation's usual distance to its three nearest anions, and their means are over the cations. The mean bond length averages each kind of bond's median. The formation energy is from the elements' crystals and molecules, whose runs had their own cutoff and k-meshes, with no correction. The electrons' responses are plain r²SCAN's. The spectrum is of independent electrons on a finer mesh, with the empty bands raised by HSE06's shift. Tauc's line is fitted where α is 30,000 to 200,000 per cm, and no gap is given where it ends well below the cells' lowest transitions. The index is at 633 nm, from ε∞ in a finite field, with that spectrum's dispersion.", "check_against_measurements": {"summary": "Against measurements on dense films and bulk glasses of oxides and oxynitrides, this method's mean error, and its root-mean-square error in a change, were: density 1% low and 5% (45 cases); Young's modulus 18% low and 21% (29 cases); index 1% high and 3% (34 cases); dielectric constant κ 3% low and 37% (76 cases); Tauc gap 13% low and 23% (31 cases, and 1 with no value). Over amorphous materials of all sorts, they were 1% high and 2% for 50 bond lengths, and 1% high and 13% for 53 coordination numbers. No formation energy or thermal conductivity was compared.", "properties": {"density": {"bar": "met", "least_change_taken_as_resolved": "12%"}, "Young's modulus": {"bar": "missed, with an error in a change of 21% (23% among films), against a bar of 11% and 64% for predicting no change", "least_change_taken_as_resolved": "26%"}, "refractive index": {"bar": "missed, with an error in a change of 4.1% among films, against a bar of 3.5% and 19% for predicting no change", "least_change_taken_as_resolved": "7%"}, "dielectric constant κ": {"bar": "missed, with an error in a change of 37% (45% among films), against a bar of 15% and 90% for predicting no change", "least_change_taken_as_resolved": "57%"}, "Tauc gap": {"bar": "missed, with an error in a change of 23%, against a bar of 9% and 39% for predicting no change", "least_change_taken_as_resolved": "26%"}, "mean bond length": {"bar": "missed, with an error in a change of 2.7% among films, against a bar of 2% and 22% for predicting no change", "least_change_taken_as_resolved": "4%"}, "mean coordination number": {"bar": "missed, with an error in a change of 13% (15% among films), against a bar of 10% and 69% for predicting no change", "least_change_taken_as_resolved": "17%"}}}, "atoms_in_the_cell": {"B": 22, "O": 65, "Si": 16}, "density_g_per_cm3": 2.077, "youngs_modulus_gpa": 41.585, "mean_coordination": 3.395, "mean_bond_length_angstrom": 1.49, "formation_energy_ev_per_atom": -2.725, "static_dielectric_constant": 3.685, "refractive_index": 1.476, "tauc_gap_ev": 8.365, "bulk_modulus_gpa": 29.989, "shear_modulus_gpa": 16.386, "electronic_dielectric_constant": 2.154, "hse06_gap_between_levels_at_gamma_ev": 7.481, "failures": [], "structure_from_the_learned_potential": {"cubic_cell_side_angstrom": 11.104, "positions_angstrom": {"B": [[1.059, 1.588, 2.606], [4.774, 8.6, 6.765], [4.215, 0.251, 8.667], [7.843, 0.423, 1.75], [4.498, 2.401, 9.669], [5.429, 0.276, 0.959], [5.506, 2.581, 4.21], [10.719, 1.012, 8.785], [2.569, 9.453, 6.172], [6.119, 4.513, 5.67], [0.003, 6.543, 0.502], [5.98, 7.529, 2.912], [0.471, 8.846, 1.09], [8.642, 8.018, 10.361], [0.578, 8.894, 7.343], [6.898, 7.254, 9.155], [10.451, 5.865, 4.518], [8.057, 3.743, 0.92], [8.241, 7.676, 1.808], [10.757, 4.742, 7.914], [1.757, 5.714, 4.747], [10.235, 2.829, 1.565]], "O": [[9.759, 1.098, 7.83], [2.338, 3.1, 7.077], [3.921, 9.451, 6.128], [10.509, 9.788, 4.193], [8.251, 7.224, 9.294], [8.327, 7.463, 0.479], [8.504, 4.145, 10.794], [5.344, 3.302, 10.225], [4.458, 2.027, 3.525], [6.759, 3.925, 1.269], [6.52, 0.785, 1.6], [2.171, 6.575, 3.776], [0.081, 0.738, 5.647], [10.537, 7.214, 4.384], [4.228, 0.929, 1.104], [5.028, 1.193, 9.26], [0.191, 7.857, 0.162], [5.363, 3.826, 4.755], [5.087, 5.728, 0.215], [2.77, 6.476, 1.229], [3.154, 2.627, 9.501], [6.492, 10.39, 4.527], [4.021, 8.13, 10.772], [6.312, 8.418, 9.603], [0.943, 5.203, 7.803], [9.26, 5.196, 4.537], [0.876, 1.487, 8.584], [5.542, 10.223, 0.246], [9.196, 8.393, 2.468], [3.671, 5.157, 8.099], [3.205, 0.64, 7.825], [4.923, 7.615, 2.075], [10.429, 3.878, 8.937], [10.44, 0.467, 9.99], [10.835, 3.216, 0.395], [8.347, 0.382, 3.01], [7.209, 7.102, 2.49], [2.606, 5.403, 5.751], [6.134, 8.74, 6.59], [8.62, 0.148, 0.679], [4.37, 10.042, 8.96], [2.144, 2.234, 2.104], [10.605, 5.745, 10.653], [8.91, 3.142, 1.822], [10.892, 2.085, 2.483], [4.278, 7.563, 7.475], [1.889, 8.866, 7.252], [9.649, 2.836, 5.8], [8.291, 8.512, 4.996], [6.184, 6.193, 8.675], [7.389, 4.168, 6.034], [9.188, 9.243, 10.21], [0.33, 6.104, 1.771], [0.503, 5.154, 4.715], [9.777, 5.097, 7.041], [5.512, 5.573, 6.252], [6.665, 1.916, 4.423], [5.802, 7.908, 4.198], [4.191, 3.598, 1.452], [1.289, 8.529, 2.151], [1.873, 9.976, 5.156], [8.519, 0.495, 5.621], [1.239, 0.436, 3.292], [11.038, 10.075, 0.899], [10.468, 8.962, 7.403]], "Si": [[4.93, 6.097, 7.656], [7.492, 0.544, 4.386], [10.095, 4.228, 10.464], [2.375, 4.72, 7.205], [8.98, 4.294, 5.867], [2.344, 1.969, 8.232], [9.598, 8.488, 4.056], [9.815, 10.502, 10.999], [4.223, 6.969, 0.775], [5.056, 9.222, 10.18], [1.653, 6.933, 2.299], [3.758, 2.171, 2.075], [0.612, 10.775, 4.557], [6.726, 8.894, 5.091], [5.354, 4.161, 0.49], [9.781, 1.289, 6.227]]}}, "structure_relaxed_by_dft": {"cubic_cell_side_angstrom": 11.136, "positions_angstrom": {"B": [[1.066, 1.587, 2.613], [4.787, 8.631, 6.782], [4.233, 0.249, 8.695], [7.869, 0.429, 1.743], [4.51, 2.406, 9.704], [5.442, 0.281, 0.954], [5.525, 2.587, 4.226], [10.757, 1.011, 8.806], [2.579, 9.5, 6.206], [6.139, 4.528, 5.693], [11.135, 6.557, 0.502], [5.993, 7.556, 2.915], [0.461, 8.868, 1.09], [8.68, 8.04, 10.39], [0.592, 8.935, 7.388], [6.914, 7.28, 9.193], [10.481, 5.876, 4.532], [8.078, 3.749, 0.917], [8.28, 7.694, 1.811], [10.789, 4.751, 7.935], [1.762, 5.719, 4.753], [10.26, 2.825, 1.564]], "O": [[9.804, 1.095, 7.84], [2.356, 3.105, 7.104], [3.932, 9.493, 6.152], [10.549, 9.809, 4.214], [8.271, 7.246, 9.328], [8.401, 7.48, 0.483], [8.534, 4.158, 10.825], [5.348, 3.318, 10.257], [4.48, 2.04, 3.528], [6.779, 3.94, 1.259], [6.545, 0.786, 1.584], [2.173, 6.577, 3.774], [0.075, 0.753, 5.643], [10.562, 7.229, 4.413], [4.247, 0.949, 1.101], [5.04, 1.196, 9.294], [0.184, 7.873, 0.161], [5.381, 3.832, 4.783], [5.094, 5.746, 0.226], [2.766, 6.505, 1.22], [3.16, 2.627, 9.534], [6.523, 10.421, 4.55], [4.045, 8.149, 10.805], [6.338, 8.45, 9.646], [0.949, 5.2, 7.824], [9.288, 5.207, 4.554], [0.883, 1.492, 8.604], [5.54, 10.252, 0.252], [9.227, 8.405, 2.494], [3.677, 5.179, 8.119], [3.218, 0.642, 7.854], [4.918, 7.623, 2.097], [10.458, 3.89, 8.962], [10.474, 0.46, 10.008], [10.855, 3.216, 0.389], [8.359, 0.372, 3.013], [7.215, 7.142, 2.461], [2.606, 5.409, 5.767], [6.15, 8.764, 6.608], [8.66, 0.168, 0.677], [4.393, 10.068, 8.985], [2.159, 2.236, 2.127], [10.64, 5.75, 10.686], [8.929, 3.135, 1.819], [10.928, 2.085, 2.482], [4.288, 7.585, 7.481], [1.901, 8.922, 7.295], [9.675, 2.856, 5.838], [8.321, 8.548, 5.018], [6.181, 6.23, 8.712], [7.415, 4.198, 6.049], [9.199, 9.28, 10.24], [0.324, 6.123, 1.778], [0.503, 5.167, 4.723], [9.81, 5.117, 7.062], [5.528, 5.587, 6.283], [6.686, 1.917, 4.433], [5.839, 7.938, 4.207], [4.209, 3.607, 1.455], [1.276, 8.546, 2.157], [1.867, 10.016, 5.195], [8.551, 0.512, 5.625], [1.238, 0.428, 3.296], [11.054, 10.095, 0.895], [10.513, 8.994, 7.442]], "Si": [[4.939, 6.12, 7.678], [7.515, 0.548, 4.396], [10.126, 4.237, 10.49], [2.384, 4.729, 7.226], [9.005, 4.315, 5.89], [2.352, 1.971, 8.261], [9.634, 8.511, 4.08], [9.839, 10.538, 11.022], [4.23, 6.99, 0.782], [5.073, 9.249, 10.212], [1.653, 6.948, 2.3], [3.772, 2.182, 2.082], [0.614, 10.809, 4.568], [6.752, 8.923, 5.112], [5.367, 4.177, 0.492], [9.812, 1.303, 6.238]]}}, "run_times": ["melt and quench on the learned potential PET-MAD-S 1.6, 6 runs (98 to 103 atoms): 3,578 to 7,460 s each on 4 vCPUs (AMD EPYC, Intel Xeon).", "r²SCAN+rVV10 relaxation in VASP, 6 runs (98 to 103 atoms): 198 to 1,278 s each on 16 vCPUs (AMD EPYC, Intel Xeon).", "r²SCAN response to a field in VASP, 4 runs (98 to 103 atoms): 693 to 1,843 s each on 16 vCPUs (AMD EPYC, Intel Xeon).", "r²SCAN+rVV10 force constants in VASP, 4 runs (98 to 103 atoms): 379 to 699 s each on 16 vCPUs (AMD EPYC, Intel Xeon).", "r²SCAN+rVV10 elastic constants in VASP, 6 runs (98 to 103 atoms): 739 to 949 s each on 16 vCPUs (AMD EPYC, Intel Xeon).", "HSE06 levels in VASP, 4 runs (98 to 103 atoms): 91 to 173 s each on 16 vCPUs (AMD EPYC, Intel Xeon).", "r²SCAN optical spectrum in VASP, 4 runs (98 to 103 atoms): 321 to 542 s each on 16 vCPUs (AMD EPYC, Intel Xeon).", "r²SCAN response to a field in VASP (again, by damped steps, as the Born charges had missed their sum rule), 2 runs (98 atoms): 947 to 1,131 s each on 16 vCPUs (AMD EPYC, Intel Xeon)."]}